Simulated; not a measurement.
{"formula": "C12H12O2", "space_group": "P2_1/c", "property": "effective masses", "method": {"name": "r²SCAN+rVV10 without spin–orbit coupling or phonons, as the bare bands' conductivity masses, averaged over each edge's carriers at 300 K", "program": "The DFT code and BoltzTraP2 26.3.1"}, "notes": ["A carrier's mass is the harmonic mean over directions.", "The distance to the next band is the least at one k-point, among the states within 0.1 eV of the edge.", "Values are capped at 50 mₑ. A heavier mass is only rough, and the interpolation's noise can make it far too light.", "Coordinates of k are in the reciprocal axes of the conventional cell.", "The remaining notes are on the crystal's structure and ground state.", "In a crystal of molecules, the gap in r²SCAN+rVV10 was typically 35 to 45% narrower than by G₀W₀ in our tests."], "caution": "Some of these results are doubtful; see the notes after them.", "values": {"electron_mass_mₑ": 1.9, "electron_masses_by_direction_mₑ": {"along b": 1.2, "at 2° from c": 1.4, "at 2° from the normal to the bc plane": 18}, "electron_density_of_states_mass_mₑ": 2.7, "effective_density_of_conduction_states_at_300_K_per_cm3": 1.1e+20, "conduction_bottom_at": "zone-boundary point k = (0.5, 0, 0)", "distance_to_the_next_conduction_band_eV": 0.41, "hole_mass_mₑ": 4.0, "hole_masses_by_direction_mₑ": {"at 3° from c": 2.3, "at 3° from the normal to the bc plane": 3.5, "along b": "over 50"}, "hole_density_of_states_mass_mₑ": 6.6, "effective_density_of_valence_states_at_300_K_per_cm3": 4.3e+20, "valence_top_at": "Γ", "distance_to_the_next_valence_band_eV": 0.0}, "structure": {"cell": {"a": 6.858, "b": 10.06, "c": 6.37, "beta": 93.62}, "sites": [["C", "4e", 0.0389, 0.1429, 0.1779], ["C", "4e", 0.0934, 0.5, 0.0558], ["C", "4e", 0.1158, 0.5737, 0.2471], ["C", "4e", 0.222, 0.1402, 0.2906], ["C", "4e", 0.2504, 0.0709, 0.4756], ["C", "4e", 0.3326, 0.6499, 0.5271], ["H", "4e", 0.0223, 0.199, 0.0331], ["H", "4e", 0.2342, 0.6222, 0.6483], ["H", "4e", 0.3142, 0.7555, 0.4896], ["H", "4e", 0.3419, 0.1942, 0.228], ["H", "4e", 0.3916, 0.0696, 0.5615], ["H", "4e", 0.4827, 0.6291, 0.5826], ["O", "4e", 0.2977, 0.5706, 0.3431]], "relaxed_in": "r²SCAN+rVV10", "starting_structure": "a measured one from the Crystallography Open Database"}, "ground_state": {"method": "r²SCAN+rVV10", "program": "dft", "energy_above_hull_meV_per_atom": 187, "magnetic_order": "none"}, "notes_on_the_results": {"notes": ["Holes, whose edge lies at Γ: 2.27 mₑ at 3° from c, 3.47 at 3° from the normal to the bc plane and 70 along b, with a harmonic mean of 4.04. Their density-of-states mass, with all bands and valleys, is 6.64 mₑ. Two bands meet at the edge, to within 5 meV.", "The remaining notes are on the crystal's structure and ground state.", "Its volume ends 6% smaller than in the measured structure from which it began. The calculation leaves out thermal and zero-point expansion."], "on_the_method": {"known_error": "We have no test on crystals of molecules or on bands as narrow as its holes', whose masses depend strongly on the functional, and whose real carriers often hop as small polarons."}}, "run_times": {"this_property": ["r²SCAN+rVV10 single point with band energies, 5 runs (52 atoms, 24 k-points): from 13 s (bands at 42 k-points) to 33 s (bands at 320 k-points) on 16 vCPUs (AMD EPYC), summing to 2.0 min.", "BoltzTraP2, band interpolation and Boltzmann transport (52 atoms, 4 bands, 529 irreducible k-points): 4 s on 4 vCPUs (AMD EPYC).", "Together these used 33 vCPU-minutes."]}}